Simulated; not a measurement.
{"material": "amorphous SiO₂/largely crystalline HfO₂ with an oxide layer of 50% C and 50% Y", "family": "dipole layers between amorphous silica and largely crystalline hafnia", "design": {"dopant": "Y", "codopant": "C", "share": 50}, "added_cations_1e14_per_cm2": {"C": 3.63, "Y": 3.63}, "method": "Learned potentials made this structure. NEP89 quenched the two films, and PET-MAD relaxed them, and then, with every mass set to 25 u, melted the middle of the stack at 5000 K, held it at 3200 K for 4.5 ps, cooled it to 1400 K in 9 ps and then to 100 K, and relaxed it. r²SCAN at 500 eV (PAW, Γ point, dipole correction) then relaxed it for up to 12 steps, towards 0.12 eV/Å. Atoms tagged 0 stayed where the potentials put them, and those tagged 2 moved as one body. The undoped stacks' and crystalline oxides' values were calculated beforehand in the DFT code, with the same PAW files. A threshold shift is the vacuum step of a blank, which is the same stack with a layer of HfO₂, less this stack's. In trials with C alone, no chain of bonds joined the silica to the hafnia in 12 of 16 cells. The shift of such a cell is that of two separate faces with the oxide between them, and not of a bonded gate stack. About half of the carbon was free CO₂.", "check_against_measurements": "This method missed its check: for six elements, differences between mean shifts were 0.32 V off, where 0.25 was allowed and predicting no change gives 0.44. That supports a large change's direction, and not its size. The other quantities are unchecked. No measured shift was compared for C. Measured with Y alone, in other stacks: −0.14 V for 0.1 nm of its oxide, and −0.22 V for 0.7 nm (Zheng et al., IEEE Transactions on Electron Devices, 2022).", "limits": "There is no silicon channel, gate metal or fixed charge, and the layer was put at the interface by hand. The potentials have no explicit long-range electrostatics. PET-MAD's energies favour large dipoles more than r²SCAN's do, so it probably exaggerates differences between layers. The slab's free faces can set its gap. The melt's height is fixed by an assumed volume for each oxide, which the added thickness mostly repeats.", "note": "This is one small glass. Its step scatters from glass to glass by 0.6 to 1.2 V, depending on the layer, so only the mean of many is a prediction. A state's shares are as the DFT code divides it among the atoms, and another division would give other shares.", "zero_of_the_shifts": "The blank only adds HfO₂ to HfO₂, which should shift nothing, yet its vacuum step lies 0.26 ± 0.05 V from that of the stack with no layer, for an unknown cause. So the zero of these shifts is unsure by about that much, and those from the blank were mostly more negative than the measured ones.", "threshold_shift_of_all_cells_V": {"mean": -0.481, "standard_error": 0.088, "cells": 124, "mean_from_the_stack_with_no_layer": -0.215}, "r2SCAN": {"vacuum_step_hafnia_less_silica_eV": -1.295, "slab_gap_eV": 4.159, "highest_filled_state_shares": {"Si": 0.02, "O": 0.94, "Hf": 0.0, "Y": 0.03, "C": 0.0}, "lowest_empty_state_shares": {"Si": 0.0, "O": 0.4, "Hf": 0.6, "Y": 0.0, "C": 0.0}, "threshold_shift_V": 0.054, "largest_force_left_eV_per_angstrom": 0.09, "dopants": {"C": {"effective_coordination_number": 2.71, "oxygen_bond_angstrom": 1.25, "share_of_its_oxygens_on_Si": 0.0, "share_of_its_oxygens_on_Hf": 0.45}, "Y": {"effective_coordination_number": 4.84, "oxygen_bond_angstrom": 2.227, "share_of_its_oxygens_on_Si": 0.35, "share_of_its_oxygens_on_Hf": 0.35}}, "Si_O_Si_bridges": 45, "oxygens_on_one_Si": 6, "O_O_bonds": 0}, "structure_from_the_learned_potentials": {"cell_angstrom": [10.5, 10.5, 30.0], "elements": "Si Si O O O O Si Si O Si Si Si O O Si O O O O O Si Si Si O Si Si O O Si Si O Si O O O O O Si Si O O O O O O O O O O O Si O Si O O O Si O O O Si O O O O O O O O Si Si O O O O O Hf Hf Hf O O O Hf O O O O O Hf O Hf O Hf O O O O Hf O O Hf O Hf Hf Hf O O Hf Hf O Hf O O O O O Hf O O O O O Hf Hf Hf O Hf O Hf O O O O O O Hf O O O O O Hf O Hf O Y C O O Y Y C O Y O O O O O O O C O O O C", "tags": "1110111010001000001010101001111100010000111001100100101001011110011001011121111112121222212121211222122211121122221211122121211222111122222211211111111111111111111111", "positions_angstrom": [[2.786, 9.755, 13.093], [8.225, 1.007, 9.327], [1.625, 5.844, 9.777], [2.651, 1.291, 7.316], [3.138, 9.596, 11.477], [7.533, 9.641, 12.187], [4.94, 6.453, 13.052], [8.625, 1.405, 6.206], [8.078, 6.998, 12.437], [2.862, 2.906, 7.246], [1.826, 6.92, 8.599], [10.411, 3.842, 6.157], [4.132, 5.505, 12.011], [6.499, 3.457, 7.48], [7.624, 4.631, 7.524], [4.256, 3.054, 6.325], [7.015, 5.874, 6.7], [8.949, 10.359, 5.784], [2.129, 8.372, 13.595], [7.37, 8.236, 5.658], [9.007, 10.311, 11.927], [3.783, 0.12, 7.353], [2.507, 2.557, 9.948], [3.461, 9.398, 6.322], [7.095, 8.127, 11.819], [7.291, 8.768, 8.864], [8.755, 1.414, 7.85], [10.448, 10.329, 15.175], [0.126, 0.035, 13.6], [8.333, 4.068, 10.361], [9.432, 1.032, 12.953], [3.131, 4.214, 12.301], [2.096, 7.242, 5.453], [6.136, 8.044, 7.974], [7.091, 1.838, 5.72], [3.426, 3.65, 13.766], [9.135, 4.276, 7.069], [0.604, 6.722, 5.94], [6.324, 7.329, 6.511], [3.176, 3.6, 8.705], [3.947, 10.151, 14.166], [10.14, 9.307, 12.56], [8.053, 2.479, 10.059], [7.843, 4.937, 9.087], [9.776, 2.42, 5.574], [7.308, 7.952, 10.233], [1.748, 8.477, 9.387], [1.421, 3.504, 6.74], [3.222, 7.095, 7.776], [8.828, 5.279, 14.141], [3.409, 7.758, 6.298], [8.639, 8.682, 7.905], [7.801, 5.481, 12.924], [4.869, 7.239, 5.789], [5.588, 7.759, 12.342], [10.0, 7.893, 5.675], [8.78, 8.806, 6.257], [2.177, 0.951, 9.959], [7.026, 10.352, 9.112], [7.577, 4.38, 11.767], [0.859, 4.698, 10.636], [6.271, 5.526, 13.569], [1.033, 3.215, 10.011], [5.224, 0.85, 7.129], [3.758, 9.966, 8.814], [1.641, 0.457, 13.219], [3.406, 3.022, 11.216], [0.204, 5.249, 5.32], [0.657, 6.54, 7.558], [2.618, 9.813, 9.952], [5.748, 2.313, 6.608], [9.204, 0.207, 10.363], [4.196, 6.491, 14.469], [6.351, 2.502, 21.021], [7.945, 2.453, 24.675], [9.175, 9.746, 20.257], [7.282, 5.9, 19.1], [4.758, 4.129, 20.553], [4.796, 7.608, 20.566], [6.293, 9.302, 21.036], [2.482, 9.172, 16.834], [2.695, 5.957, 24.668], [10.264, 7.917, 20.574], [10.387, 2.456, 24.618], [0.882, 7.796, 18.904], [7.947, 5.951, 24.67], [2.688, 9.456, 24.672], [10.34, 7.708, 22.661], [9.091, 7.704, 24.248], [8.246, 9.156, 17.332], [6.504, 9.452, 23.147], [1.045, 2.437, 21.049], [9.092, 0.702, 24.25], [0.73, 6.032, 20.966], [7.618, 4.199, 22.858], [8.488, 4.471, 19.896], [6.673, 0.649, 19.237], [3.839, 0.704, 24.248], [5.091, 0.703, 22.663], [7.62, 0.7, 22.862], [8.936, 6.511, 15.677], [5.091, 7.702, 22.661], [3.839, 7.705, 24.245], [3.841, 4.205, 24.249], [0.132, 0.723, 20.445], [8.05, 5.862, 17.248], [0.843, 4.52, 18.9], [1.255, 5.957, 23.142], [7.423, 9.241, 19.405], [6.166, 5.963, 20.97], [6.505, 5.951, 23.146], [7.619, 7.704, 22.86], [5.091, 4.203, 22.665], [10.342, 0.704, 22.662], [1.154, 9.447, 20.999], [10.388, 5.956, 24.615], [2.075, 6.044, 19.321], [4.024, 0.246, 18.528], [0.186, 7.297, 16.003], [2.369, 7.708, 22.853], [2.37, 0.707, 22.856], [0.929, 0.177, 18.676], [6.504, 2.45, 23.148], [7.449, 2.605, 19.31], [1.252, 9.457, 23.142], [6.132, 7.679, 18.952], [4.912, 0.711, 20.422], [10.383, 9.457, 24.617], [1.256, 2.456, 23.144], [2.694, 2.456, 24.673], [6.113, 4.162, 18.999], [3.797, 9.489, 20.723], [9.332, 2.125, 19.804], [7.529, 2.314, 17.263], [5.13, 9.452, 24.615], [9.092, 4.201, 24.245], [5.136, 2.452, 24.621], [5.137, 5.956, 24.621], [7.94, 9.453, 24.68], [2.37, 4.206, 22.858], [3.864, 2.382, 20.472], [10.35, 3.996, 20.444], [10.342, 4.202, 22.659], [2.59, 9.434, 19.039], [6.249, 9.488, 16.398], [4.272, 0.113, 16.228], [1.734, 2.706, 15.822], [8.548, 7.361, 19.783], [9.763, 4.78, 10.712], [0.171, 9.359, 16.981], [5.13, 4.079, 14.875], [3.654, 5.031, 17.496], [2.646, 2.055, 16.155], [2.414, 7.414, 15.39], [7.729, 8.15, 15.412], [4.665, 4.808, 16.807], [7.189, 3.27, 15.298], [3.546, 5.846, 20.807], [3.539, 4.566, 18.693], [0.836, 3.361, 15.539], [5.583, 2.031, 16.145], [7.366, 8.946, 16.36], [1.59, 4.728, 12.095], [2.665, 5.768, 17.108], [3.448, 7.602, 19.012], [6.803, 2.52, 16.234]]}, "structure_after_r2SCAN": {"cell_angstrom": [10.5, 10.5, 30.0], "elements": "Si Si O O O O Si Si O Si Si Si O O Si O O O O O Si Si Si O Si Si O O Si Si O Si O O O O O Si Si O O O O O O O O O O O Si O Si O O O Si O O O Si O O O O O O O O Si Si O O O O O Hf Hf Hf O O O Hf O O O O O Hf O Hf O Hf O O O O Hf O O Hf O Hf Hf Hf O O Hf Hf O Hf O O O O O Hf O O O O O Hf Hf Hf O Hf O Hf O O O O O O Hf O O O O O Hf O Hf O Y C O O Y Y C O Y O O O O O O O C O O O C", "tags": "1110111010001000001010101001111100010000111001100100101001011110011001011121111112121222212121211222122211121122221211122121211222111122222211211111111111111111111111", "positions_angstrom": [[2.754, 9.731, 13.066], [8.231, 0.994, 9.323], [1.614, 5.847, 9.781], [2.651, 1.291, 7.316], [3.083, 9.57, 11.448], [7.52, 9.582, 12.196], [4.977, 6.356, 13.034], [8.625, 1.405, 6.206], [8.093, 6.929, 12.424], [2.862, 2.906, 7.246], [1.826, 6.92, 8.599], [10.411, 3.842, 6.157], [4.19, 5.369, 12.007], [6.499, 3.457, 7.48], [7.624, 4.631, 7.524], [4.256, 3.054, 6.325], [7.015, 5.874, 6.7], [8.949, 10.359, 5.784], [2.091, 8.366, 13.603], [7.37, 8.236, 5.658], [8.98, 10.276, 11.925], [3.783, 0.12, 7.353], [2.482, 2.537, 9.923], [3.461, 9.398, 6.322], [7.112, 8.063, 11.806], [7.291, 8.768, 8.864], [8.755, 1.414, 7.85], [10.427, 10.281, 15.156], [0.101, 0.006, 13.585], [8.33, 4.047, 10.339], [9.395, 0.993, 12.952], [3.126, 4.135, 12.295], [2.096, 7.242, 5.453], [6.136, 8.044, 7.974], [7.091, 1.838, 5.72], [3.397, 3.556, 13.757], [9.135, 4.276, 7.069], [0.604, 6.722, 5.94], [6.324, 7.329, 6.511], [3.176, 3.6, 8.705], [3.959, 10.138, 14.067], [10.126, 9.28, 12.539], [8.051, 2.461, 10.045], [7.843, 4.937, 9.087], [9.776, 2.42, 5.574], [7.349, 7.937, 10.22], [1.726, 8.479, 9.353], [1.421, 3.504, 6.74], [3.222, 7.095, 7.776], [8.872, 5.093, 14.025], [3.409, 7.758, 6.298], [8.639, 8.682, 7.905], [7.808, 5.402, 12.873], [4.869, 7.239, 5.789], [5.607, 7.651, 12.288], [10.0, 7.893, 5.675], [8.78, 8.806, 6.257], [2.131, 0.936, 9.922], [7.026, 10.352, 9.112], [7.507, 4.342, 11.704], [0.851, 4.695, 10.637], [6.307, 5.445, 13.589], [1.021, 3.22, 9.99], [5.224, 0.85, 7.129], [3.758, 9.966, 8.814], [1.612, 0.438, 13.202], [3.379, 2.949, 11.205], [0.204, 5.249, 5.32], [0.657, 6.54, 7.558], [2.589, 9.807, 9.923], [5.748, 2.313, 6.608], [9.192, 0.184, 10.366], [4.2, 6.458, 14.41], [6.375, 2.1, 20.884], [7.958, 2.037, 24.541], [9.201, 9.339, 20.106], [7.295, 5.501, 18.971], [4.782, 3.737, 20.408], [4.806, 7.206, 20.432], [6.312, 8.895, 20.908], [2.478, 8.873, 16.724], [2.708, 5.542, 24.534], [10.281, 7.513, 20.434], [10.4, 2.04, 24.484], [0.9, 7.404, 18.774], [7.96, 5.536, 24.536], [2.701, 9.041, 24.538], [10.353, 7.292, 22.527], [9.104, 7.289, 24.113], [8.263, 8.823, 17.212], [6.518, 9.037, 23.013], [1.061, 2.03, 20.922], [9.105, 0.286, 24.116], [0.744, 5.617, 20.822], [7.631, 3.784, 22.724], [8.52, 4.071, 19.726], [6.7, 0.247, 19.114], [3.852, 0.288, 24.114], [5.104, 0.287, 22.529], [7.633, 0.284, 22.728], [8.913, 6.294, 15.58], [5.104, 7.286, 22.527], [3.852, 7.29, 24.111], [3.854, 3.789, 24.115], [0.136, 0.326, 20.333], [8.067, 5.555, 17.119], [0.88, 4.096, 18.758], [1.268, 5.542, 23.008], [7.441, 8.83, 19.284], [6.179, 5.55, 20.832], [6.518, 5.536, 23.012], [7.632, 7.288, 22.726], [5.104, 3.787, 22.53], [10.355, 0.288, 22.528], [1.171, 9.041, 20.871], [10.401, 5.541, 24.481], [2.078, 5.648, 19.17], [4.032, -0.115, 18.431], [0.141, 7.106, 15.891], [2.382, 7.292, 22.719], [2.383, 0.291, 22.722], [0.963, -0.18, 18.582], [6.517, 2.034, 23.014], [7.47, 2.207, 19.17], [1.265, 9.041, 23.008], [6.139, 7.284, 18.823], [4.944, 0.32, 20.294], [10.396, 9.041, 24.483], [1.268, 2.04, 23.01], [2.707, 2.041, 24.539], [6.138, 3.756, 18.85], [3.822, 9.091, 20.598], [9.344, 1.725, 19.688], [7.567, 1.933, 17.117], [5.143, 9.037, 24.481], [9.105, 3.785, 24.111], [5.149, 2.037, 24.487], [5.15, 5.541, 24.487], [7.953, 9.037, 24.546], [2.383, 3.79, 22.724], [3.893, 1.995, 20.343], [10.375, 3.589, 20.303], [10.354, 3.786, 22.525], [2.606, 9.043, 18.926], [6.258, 9.261, 16.333], [4.284, -0.131, 16.157], [1.685, 2.33, 15.665], [8.548, 6.96, 19.678], [9.751, 4.751, 10.744], [0.169, 9.148, 16.865], [5.203, 3.82, 14.761], [3.684, 4.755, 17.325], [2.604, 1.721, 16.064], [2.35, 7.167, 15.271], [7.673, 7.908, 15.274], [4.729, 4.639, 16.645], [7.254, 2.967, 15.177], [3.552, 5.435, 20.663], [3.582, 4.224, 18.495], [0.776, 2.947, 15.326], [5.593, 1.795, 16.02], [7.356, 8.687, 16.251], [1.605, 4.702, 12.085], [2.66, 5.45, 16.949], [3.463, 7.214, 18.879], [6.844, 2.215, 16.103]]}, "run_times": ["melt and quench of 2 cells with the learned potential PET-MAD, 64 runs (166 atoms): 2,106 to 6,745 s each on 4 vCPUs (AMD EPYC, Intel Xeon).", "r²SCAN relaxation, 125 runs (166 atoms): 161 to 999 s each on 16 vCPUs (AMD EPYC, Intel Xeon).", "HSE06 single point, 4 runs (166 atoms): 435 to 1,223 s each on 16 vCPUs (AMD EPYC, Intel Xeon)."]}